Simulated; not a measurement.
{"material": "amorphous SiO₂/largely crystalline HfO₂ with an oxide layer of 75% Ac and 25% Pm", "family": "dipole layers between amorphous silica and largely crystalline hafnia", "design": {"dopant": "Ac", "codopant": "Pm", "share": 25}, "added_cations_1e14_per_cm2": {"Ac": 5.44, "Pm": 1.81}, "method": "Learned potentials made this structure. NEP89 quenched the two films, and PET-MAD relaxed them, and then, with every mass set to 25 u, melted the middle of the stack at 5000 K, held it at 3200 K for 4.5 ps, cooled it to 1400 K in 9 ps and then to 100 K, and relaxed it. r²SCAN in our DFT code at 500 eV (PAW, Γ point, dipole correction) then relaxed it for up to 12 steps, towards 0.12 eV/Å. Atoms tagged 0 stayed where the potentials put them, and those tagged 2 moved as one body. The undoped stacks' and crystalline oxides' values were calculated beforehand in our DFT code, with the same PAW files. A threshold shift is the vacuum step of a blank, which is the same stack with a layer of HfO₂, less this stack's. The learned potential is poor for open 4f shells, so it melted La in place of Pm, and only the DFT relaxation tells the two apart. There Pm is trivalent, with its 4f electrons held in the core, so their levels are left out of the gap.", "check_against_measurements": "This method missed its check: for six elements, differences between mean shifts were 0.32 V off, where 0.25 was allowed and predicting no change gives 0.44. That supports a large change's direction, and not its size. The other quantities are unchecked. No measured shift was compared for Ac. No measured shift was compared for Pm.", "limits": "There is no silicon channel, gate metal or fixed charge, and the layer was put at the interface by hand. The potentials have no explicit long-range electrostatics. PET-MAD's energies favour large dipoles more than r²SCAN's do, so it probably exaggerates differences between layers. The slab's free faces can set its gap. The melt's height is fixed by an assumed volume for each oxide, which the added thickness mostly repeats.", "note": "This is one small glass. Its step scatters from glass to glass by 0.6 to 1.2 V, depending on the layer, so only the mean of many is a prediction. A state's shares are as our DFT code divides it among the atoms, and another division would give other shares.", "caution": "Some of these results are doubtful; see the notes after them.", "zero_of_the_shifts": "The blank only adds HfO₂ to HfO₂, which should shift nothing, yet its vacuum step lies 0.26 ± 0.05 V from that of the stack with no layer, for an unknown cause. So the zero of these shifts is unsure by about that much, and those from the blank were mostly more negative than the measured ones.", "threshold_shift_of_all_cells_V": {"mean": -0.536, "standard_error": 0.059, "cells": 127, "mean_from_the_stack_with_no_layer": -0.267}, "r2SCAN": {"vacuum_step_hafnia_less_silica_eV": -1.503, "slab_gap_eV": 3.953, "highest_filled_state_shares": {"O": 0.9, "Si": 0.02, "Hf": 0.01, "Pm": 0.01, "Ac": 0.06}, "lowest_empty_state_shares": {"O": 0.4, "Si": 0.0, "Hf": 0.6, "Pm": 0.0, "Ac": 0.0}, "threshold_shift_V": 0.207, "largest_force_left_eV_per_angstrom": 0.098, "dopants": {"Ac": {"effective_coordination_number": 5.29, "oxygen_bond_angstrom": 2.54, "share_of_its_oxygens_on_Si": 0.57, "share_of_its_oxygens_on_Hf": 0.53}, "Pm": {"effective_coordination_number": 6.37, "oxygen_bond_angstrom": 2.432, "share_of_its_oxygens_on_Si": 0.67, "share_of_its_oxygens_on_Hf": 0.25}}, "Si_O_Si_bridges": 40, "oxygens_on_one_Si": 16, "O_O_bonds": 0}, "structure_from_the_learned_potentials": {"cell_angstrom": [10.5, 10.5, 30.0], "elements": "O O Si O O O O Si O O O Si O O O Si O Si Si O O O O O O O Si O Si Si O O O Si O O Si O Si O Si O O O O Si O O Si O Si O O O O Si O O Si O O Si Si O O Si Si O Si Si O O O O Hf O O O O O O O O O Hf Hf O Hf Hf O O Hf O Hf O O O Hf O Hf Hf O O O O O O Hf Hf O O O Hf Hf O O Hf O Hf O O Hf O O O Hf O O O O Hf Hf O Hf O O O Hf O O O O Hf Hf Pm O Ac O O O Ac Ac O Pm O O Ac Ac O O O O O Ac", "tags": "10001001100001100100101100100110101011111001100111110011100001001111001122121112221222121112211211212121222122111212121122221221111222112111212111111111111111111111", "positions_angstrom": [[6.512, 9.319, 9.939], [10.329, 9.98, 5.553], [3.38, 1.358, 6.256], [6.757, 5.049, 8.45], [0.374, 9.478, 10.304], [6.169, 8.656, 5.753], [4.841, 9.188, 7.936], [8.39, 9.36, 17.435], [7.421, 3.164, 13.211], [3.032, 5.545, 5.328], [8.821, 7.913, 5.629], [7.364, 7.682, 6.297], [7.902, 3.769, 6.481], [9.124, 4.733, 10.296], [8.201, 2.173, 10.641], [0.332, 0.782, 6.372], [10.494, 8.426, 7.662], [4.014, 2.147, 9.27], [10.331, 9.633, 8.751], [9.469, 2.91, 8.478], [2.122, 4.154, 11.974], [4.723, 3.605, 9.078], [4.792, 6.151, 10.025], [4.838, 0.806, 9.852], [10.488, 4.592, 6.773], [1.016, 7.548, 5.363], [9.304, 3.129, 10.06], [3.54, 8.05, 5.991], [9.413, 3.357, 6.917], [4.525, 7.346, 11.162], [3.177, 0.912, 13.683], [0.295, 0.471, 7.975], [0.265, 2.82, 10.78], [10.304, 8.426, 6.031], [8.384, 7.219, 10.16], [1.853, 0.997, 5.936], [10.125, 9.549, 11.808], [3.374, 7.065, 12.254], [6.182, 0.056, 15.37], [5.87, 7.661, 11.964], [1.661, 3.666, 10.522], [9.912, 2.078, 6.049], [6.963, 6.157, 5.993], [6.273, 4.205, 10.987], [1.252, 4.702, 9.341], [3.625, 4.202, 6.094], [1.872, 6.428, 7.494], [9.945, 0.57, 12.342], [7.774, 8.471, 9.331], [4.039, 8.748, 10.383], [5.643, 4.819, 9.632], [8.624, 7.742, 17.409], [3.558, 1.579, 7.863], [3.666, 2.724, 5.405], [7.028, 9.587, 16.46], [4.995, 9.685, 9.47], [5.743, 5.06, 13.493], [4.324, 0.111, 5.79], [2.386, 6.914, 6.01], [5.187, 4.408, 6.462], [7.48, 7.823, 7.896], [0.202, 7.257, 13.381], [4.714, 9.126, 6.334], [2.556, 3.998, 7.318], [8.617, 9.021, 12.019], [8.989, 6.087, 11.138], [6.84, 4.472, 12.469], [2.705, 2.445, 10.165], [6.7, 4.818, 6.839], [1.29, 4.928, 7.73], [9.418, 7.236, 14.37], [8.748, 9.73, 9.064], [6.386, 5.765, 24.607], [1.136, 8.519, 22.847], [4.601, 0.216, 20.451], [1.128, 5.791, 22.655], [6.978, 1.401, 15.007], [3.126, 1.659, 20.372], [1.253, 4.678, 18.881], [4.64, 8.521, 22.835], [4.639, 0.546, 22.65], [6.387, 0.515, 24.603], [6.706, 3.126, 17.235], [2.884, 5.766, 24.601], [9.889, 9.639, 23.144], [8.135, 1.802, 24.24], [8.327, 4.91, 18.697], [8.135, 7.051, 24.237], [2.279, 8.501, 19.044], [6.033, 1.537, 19.829], [10.011, 4.81, 20.909], [4.636, 1.804, 24.234], [4.635, 3.27, 22.844], [4.689, 5.628, 20.498], [10.133, 3.0, 17.236], [9.886, 8.204, 24.672], [4.592, 4.142, 19.034], [7.943, 0.463, 20.47], [6.384, 8.206, 24.659], [2.749, 3.22, 19.18], [4.636, 7.056, 24.228], [7.94, 5.694, 12.335], [6.384, 2.956, 24.668], [8.432, 2.329, 19.774], [1.132, 3.267, 22.844], [9.883, 5.762, 24.607], [8.142, 8.516, 22.847], [1.293, 5.868, 20.548], [9.881, 4.386, 23.137], [9.883, 2.954, 24.665], [7.658, 5.196, 15.484], [0.5, 7.463, 19.688], [6.628, 3.372, 19.137], [2.883, 4.387, 23.137], [9.84, 10.233, 20.957], [2.89, 8.205, 24.658], [0.571, 1.188, 17.284], [9.89, 0.513, 24.616], [9.857, 3.64, 19.143], [2.871, 4.49, 21.003], [2.884, 2.955, 24.664], [2.889, 9.638, 23.133], [8.142, 0.54, 22.659], [4.637, 5.791, 22.652], [2.76, 7.866, 17.308], [1.134, 1.802, 24.236], [2.891, 0.514, 24.601], [4.219, 9.486, 18.957], [3.09, 6.915, 20.123], [6.374, 9.782, 21.075], [3.304, 1.867, 15.532], [6.386, 4.387, 23.139], [8.133, 3.262, 22.844], [1.133, 7.053, 24.236], [2.716, 9.699, 21.008], [4.665, 3.34, 15.269], [8.134, 5.79, 22.655], [1.203, 0.556, 20.582], [0.761, 2.197, 19.557], [5.913, 6.81, 19.458], [1.132, 0.544, 22.655], [1.263, 10.252, 18.714], [6.393, 9.639, 23.133], [6.622, 3.454, 15.263], [6.93, 7.372, 13.885], [10.328, 6.513, 11.948], [1.13, 2.008, 13.158], [4.668, 0.198, 15.957], [7.922, 9.617, 18.979], [4.715, 7.378, 15.055], [5.126, 7.92, 17.38], [8.229, 6.857, 20.141], [1.447, 6.719, 14.258], [3.328, 5.176, 13.865], [6.093, 9.708, 13.982], [9.523, 10.408, 17.028], [9.638, 5.816, 16.32], [3.268, 8.911, 13.982], [0.673, 8.78, 12.858], [2.599, 2.177, 17.487], [6.402, 4.556, 20.946], [1.381, 0.835, 15.564], [2.106, 3.38, 14.779], [7.408, 0.705, 12.204]]}, "structure_after_r2SCAN": {"cell_angstrom": [10.5, 10.5, 30.0], "elements": "O O Si O O O O Si O O O Si O O O Si O Si Si O O O O O O O Si O Si Si O O O Si O O Si O Si O Si O O O O Si O O Si O Si O O O O Si O O Si O O Si Si O O Si Si O Si Si O O O O Hf O O O O O O O O O Hf Hf O Hf Hf O O Hf O Hf O O O Hf O Hf Hf O O O O O O Hf Hf O O O Hf Hf O O Hf O Hf O O Hf O O O Hf O O O O Hf Hf O Hf O O O Hf O O O O Hf Hf Pm O Ac O O O Ac Ac O Pm O O Ac Ac O O O O O Ac", "tags": "10001001100001100100101100100110101011111001100111110011100001001111001122121112221222121112211211212121222122111212121122221221111222112111212111111111111111111111", "positions_angstrom": [[6.486, 9.308, 9.94], [10.329, 9.98, 5.553], [3.38, 1.358, 6.256], [6.757, 5.049, 8.45], [0.427, 9.438, 10.261], [6.169, 8.656, 5.753], [4.841, 9.188, 7.936], [8.245, 9.43, 17.364], [7.404, 3.245, 13.204], [3.032, 5.545, 5.328], [8.821, 7.913, 5.629], [7.364, 7.682, 6.297], [7.902, 3.769, 6.481], [9.04, 4.735, 10.291], [8.167, 2.188, 10.61], [0.332, 0.782, 6.372], [10.494, 8.426, 7.662], [3.991, 2.156, 9.275], [10.331, 9.633, 8.751], [9.469, 2.91, 8.478], [2.123, 4.183, 11.976], [4.723, 3.605, 9.078], [4.841, 6.189, 9.967], [4.801, 0.801, 9.863], [10.488, 4.592, 6.773], [1.016, 7.548, 5.363], [9.277, 3.144, 10.053], [3.54, 8.05, 5.991], [9.413, 3.357, 6.917], [4.423, 7.306, 11.11], [2.979, 1.091, 13.644], [0.295, 0.471, 7.975], [0.231, 2.875, 10.794], [10.304, 8.426, 6.031], [8.337, 7.209, 10.115], [1.853, 0.997, 5.936], [10.183, 9.537, 11.763], [3.211, 6.952, 12.096], [6.115, 0.101, 15.283], [5.625, 7.77, 12.066], [1.649, 3.681, 10.536], [9.912, 2.078, 6.049], [6.963, 6.157, 5.993], [6.235, 4.189, 10.972], [1.245, 4.708, 9.337], [3.625, 4.202, 6.094], [1.872, 6.428, 7.494], [10.038, 0.554, 12.286], [7.767, 8.492, 9.327], [3.981, 8.761, 10.368], [5.643, 4.814, 9.617], [8.554, 7.834, 17.393], [3.558, 1.579, 7.863], [3.666, 2.724, 5.405], [6.91, 9.577, 16.346], [4.972, 9.686, 9.47], [5.632, 5.125, 13.415], [4.324, 0.111, 5.79], [2.386, 6.914, 6.01], [5.187, 4.408, 6.462], [7.48, 7.823, 7.896], [0.09, 7.237, 13.339], [4.714, 9.126, 6.334], [2.556, 3.998, 7.318], [8.661, 9.033, 11.879], [8.909, 6.096, 11.115], [6.765, 4.512, 12.449], [2.674, 2.463, 10.139], [6.7, 4.818, 6.839], [1.29, 4.928, 7.73], [9.244, 7.368, 14.257], [8.745, 9.746, 9.047], [6.103, 5.913, 24.515], [0.853, 8.667, 22.754], [4.333, 0.338, 20.347], [0.845, 5.94, 22.563], [6.928, 1.442, 14.964], [2.856, 1.78, 20.292], [0.98, 4.796, 18.769], [4.357, 8.669, 22.743], [4.355, 0.694, 22.558], [6.103, 0.663, 24.51], [6.499, 3.164, 17.194], [2.6, 5.915, 24.509], [9.606, 9.787, 23.052], [7.851, 1.95, 24.147], [8.018, 4.972, 18.662], [7.852, 7.199, 24.145], [2.014, 8.59, 19.013], [5.777, 1.65, 19.758], [9.744, 4.91, 20.828], [4.353, 1.952, 24.141], [4.352, 3.418, 22.752], [4.41, 5.754, 20.384], [9.887, 3.104, 17.143], [9.603, 8.352, 24.579], [4.331, 4.257, 18.941], [7.668, 0.571, 20.364], [6.101, 8.354, 24.566], [2.49, 3.332, 19.09], [4.353, 7.204, 24.136], [7.806, 5.785, 12.292], [6.101, 3.104, 24.576], [8.177, 2.43, 19.705], [0.849, 3.415, 22.752], [9.6, 5.91, 24.515], [7.859, 8.664, 22.754], [1.015, 5.963, 20.452], [9.598, 4.534, 23.045], [9.599, 3.102, 24.572], [7.572, 5.278, 15.402], [0.225, 7.565, 19.632], [6.38, 3.493, 19.07], [2.599, 4.535, 23.045], [9.569, 10.362, 20.888], [2.606, 8.354, 24.566], [0.369, 1.31, 17.218], [9.606, 0.662, 24.524], [9.576, 3.746, 19.043], [2.594, 4.592, 20.915], [2.6, 3.103, 24.572], [2.606, 9.787, 23.041], [7.858, 0.688, 22.567], [4.354, 5.939, 22.559], [2.487, 7.817, 17.348], [0.851, 1.951, 24.144], [2.607, 0.663, 24.508], [3.914, 9.63, 18.857], [2.799, 7.05, 20.167], [6.098, 9.897, 20.987], [3.182, 1.988, 15.471], [6.103, 4.536, 23.046], [7.849, 3.411, 22.752], [0.85, 7.201, 24.143], [2.45, 9.831, 20.943], [4.61, 3.384, 15.146], [7.85, 5.938, 22.563], [0.937, 0.68, 20.484], [0.503, 2.315, 19.459], [5.609, 6.939, 19.344], [0.848, 0.692, 22.563], [1.013, 10.349, 18.65], [6.109, 9.787, 23.041], [6.554, 3.512, 15.231], [6.782, 7.275, 13.91], [10.254, 6.468, 11.917], [0.844, 2.262, 13.289], [4.581, 0.237, 15.825], [7.689, 9.737, 18.876], [4.56, 7.391, 14.902], [4.838, 8.086, 17.234], [7.958, 6.988, 20.017], [1.158, 6.465, 14.27], [3.228, 5.273, 13.809], [6.052, 9.728, 13.897], [9.341, 10.516, 16.948], [9.677, 5.974, 16.202], [3.509, 9.128, 13.538], [0.681, 8.707, 12.82], [2.436, 2.243, 17.444], [6.107, 4.696, 20.884], [1.168, 1.048, 15.508], [2.061, 3.573, 14.845], [7.468, 0.661, 12.174]]}, "notes_on_the_results": {"known_limit": "Where our DFT code holds a lanthanide's 4f shell in the core, it uses pslibrary's PAW files with an added f projector. That projector was set by agreement with VASP, so a repeat in VASP isn't wholly independent. "}, "run_times": ["melt and quench of 2 cells with the learned potential PET-MAD, 64 runs (164 atoms): 2,032 to 6,404 s each on 4 vCPUs (AMD EPYC, Intel Xeon).", "r²SCAN relaxation in our DFT code, 127 runs (164 atoms): 385 to 2,608 s each on 16 vCPUs (AMD EPYC, Intel Xeon).", "HSE06 single point in our DFT code, 4 runs (164 atoms): 927 to 1,540 s each on 16 vCPUs (AMD EPYC)."]}